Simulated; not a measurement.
{"property": "XPS core-level shifts at a defect", "host": "4H-SiC", "formula": "SiC", "space_group": "P6_3mc", "defect": "Sc on a site of Si next to an interstitial F", "symbol": "Sc_Si–F_i(-2)", "charge": -2, "series": ["Core-level shifts of Sc in 4H-SiC", "Core-level shifts of F in 4H-SiC", "Core-level shifts of the host's atoms around a guest on a site of Si next to an interstitial F in 4H-SiC"], "method": "Every value is calculated by DFT, and not measured, in the plane-wave PAW program VASP 6.6.1. The cell has 160 sites, on a lattice from r²SCAN in our DFT code, with one mean-value k-point, a cutoff of 410 eV and the PAW files C, F, Sc_sv and Si_GW. The start is the lowest state of this charge in an earlier search of many sites, shapes and spins, in r²SCAN and HSE06. Its relaxation is in the meta-GGA r²SCAN, as a closed shell. That state's bonds, charges and core levels are used to choose at most three atoms, within 5.5 Å of the defect. On that structure, r²SCAN, the screened hybrid HSE06 and the GGA PBEsol give each one's binding energy as the difference of two total energies (ΔSCF), without and with a whole core hole. Its electron leaves the cell, the valence electrons relax, and the atoms and the other core electrons are held. The hole has no spin, and there is no spin–orbit coupling. Such an energy holds a constant of the PAW file, so only its shift is given, from a reference in the same supercell. Our own code aligns each cell with the perfect one by its far atoms' core levels, and takes out the potential of a charged defect's images, as Kumagai and Oba's point charges (Phys. Rev. B 89, 195205) in the crystal's calculated static permittivity. Bader charges are from critic2, with the smooth valence density summed in the whole density's basins, so they can differ from all-electron ones. The warm-ups start from neutral atoms' density, which in a charged cell draws a harmless warning from VASP's mixer (BRMIX).", "definitions": "A positive shift is to a higher binding energy. It's that between two peaks of one sample, with one Fermi level, in the limit of few defects. A defect that moves the Fermi level also moves all the peaks together, which isn't counted. A charged defect's own potential is counted, with no screening by free carriers or by a nearby defect of the other sign. The initial-state part is from the Kohn–Sham core level in the ground state, and the screening part is the rest, which is negative where the electrons screen the hole better than at the reference. The final state is the one that an SCF with a closed shell reached, and there are no satellites, widths or intensities. Few atoms lie beside a dilute defect, so a shift doesn't show that its peak could be seen. A small v is a vacancy.", "lab_check": "This method missed its lab check, whose mark was a mean miss of 25%. On 36 shifts of a host's atom with one or two known bonds changed, r²SCAN's mean miss was 0.63 eV, or 56% of the measured shifts' mean size (59% in HSE06 and 52% in PBEsol). Of the 34 that were measured at 0.3 eV or more, it gave 33 the right sign and 1 almost no shift, but it gave the smaller shift of Si–H in silicon the wrong sign. All are lines of O, C, Si, Ge or As, so no metal's line was checked, and none was measured at a lone defect in a bulk crystal. They are of the same bond at a surface, at an interface or in a film, where its strain, screening and charge differ. Our shift was too large in 13 of the 14 where our defect was charged (mostly O–H), and too small in 15 of the 22 where it was neutral. On 6 shifts between two forms of a guest, mostly in heavily doped or implanted samples, r²SCAN's mean miss was 2.55 eV (89%), with every sign right. Most of that miss is from two shifts in SiO₂ between forms of opposite charge, which it made about 2.5 times too large.", "known_error": "In our tests in r²SCAN, a cell about twice as large moved 35 shifts at 16 charged defects by a mean 0.02 eV (1.5% of their mean size) and at most 0.08, and 12 shifts at 6 neutral ones by a mean 0.04 eV (6%) and at most 0.15, at a deep defect in silicon. A cutoff of 600 eV with harder PAW files for the light elements moved 20 shifts by a mean 0.01 eV (0.7%). Like atoms' core levels in the perfect cells differ by up to 0.04 eV, and mostly by under 0.01, so a shift of under 0.1 eV means little. Searching 61 defects again, with three times the random moves, found a lower state at 7 of their 183 stable charges (4%).", "lines": [{"line": "Sc 2p", "atom": "Sc1", "which": "the defect's own Sc", "neighbours_in_r²SCAN": "4 C at 2.13 to 2.18 Å and 1 F at 2.21 Å", "Bader_charge_in_r²SCAN_e": 1.71, "against": "the line of Sc_Si(-1) in the same crystal", "shift_eV": {"r²SCAN": -0.37, "HSE06": -0.37, "PBEsol": -0.37}, "agreement_between_methods": "The three methods agree on the sign. They span 0.00 eV, or 0% of their mean size.", "parts_in_r²SCAN_eV": {"initial_state": -0.3, "screening": -0.07}, "alignment_and_images_included_in_r²SCAN_eV": -0.28, "reference_sites_in_r²SCAN": [{"neighbours": "4 C at 2.11 to 2.14 Å", "Bader_charge_e": 1.7}]}, {"line": "F 1s", "atom": "F2", "which": "the defect's own F", "neighbours_in_r²SCAN": "3 Si at 1.90 to 2.06 Å, 1 Sc at 2.21 Å and 6 C at 2.25 to 2.42 Å", "Bader_charge_in_r²SCAN_e": -0.95, "against": "the line of F_C(+1) in the same crystal", "shift_eV": {"r²SCAN": -3.25, "HSE06": -3.27, "PBEsol": -3.03}, "agreement_between_methods": "The three methods agree on the sign. They span 0.24 eV, or 8% of their mean size.", "parts_in_r²SCAN_eV": {"initial_state": -3.21, "screening": -0.04}, "alignment_and_images_included_in_r²SCAN_eV": -0.95, "reference_sites_in_r²SCAN": [{"neighbours": "2 Si at 1.79 to 1.80 Å", "Bader_charge_e": -0.99}]}, {"line": "C 1s", "atom": "C8", "which": "the C whose bonds the defect changes most, or one of several such, which is on or near a site of its own, 2.1 Å from the nearest part of the defect", "neighbours_in_r²SCAN": "3 Si at 1.77 to 1.87 Å, 1 Sc at 2.15 Å and 1 F at 2.25 Å", "Bader_charge_in_r²SCAN_e": -2.59, "against": "the line of C on the same kind of site in the perfect crystal", "shift_eV": {"r²SCAN": -2.18, "HSE06": -2.19, "PBEsol": -2.06}, "shift_from_the_mean_line_of_all_its_sites_eV": {"r²SCAN": -2.21, "HSE06": -2.22, "PBEsol": -2.09}, "agreement_between_methods": "The three methods agree on the sign. They span 0.13 eV, or 6% of their mean size.", "parts_in_r²SCAN_eV": {"initial_state": -2.09, "screening": -0.09}, "alignment_and_images_included_in_r²SCAN_eV": -0.61, "reference_sites_in_r²SCAN": [{"is_this_atom's": true, "share": 0.5, "neighbours": "4 Si at 1.88 to 1.90 Å", "Bader_charge_e": -2.73, "shift_from_the_mean_eV": -0.03}, {"share": 0.5, "neighbours": "4 Si at 1.89 Å", "Bader_charge_e": -2.73, "shift_from_the_mean_eV": 0.03}]}], "structure_in_r²SCAN": {"shape": "One Sc lies on a 4-fold site of Si, with 4 C at 2.13 to 2.18 Å and 1 F at 2.21 Å. One F lies between the sites, with 3 Si at 1.90 to 2.06 Å, 1 Sc at 2.21 Å and 6 C at 2.25 to 2.42 Å. Those two atoms are 2.21 Å apart. The site of Si that holds Sc is of kind 1 of 2, which has 4 C at 1.88 to 1.89 Å in the perfect crystal.", "largest_force_eV_per_Å": 0.02, "triplet_above_the_closed_shell_at_this_structure_and_k_point_eV": 2.52, "nearest_and_most_shifted_atoms": {"columns": "atom, x, y and z (Å from the defect's middle), Bader charge (e), and initial-state shift (eV; C 1s, F 1s, Sc 2p and Si 2p) from its own site in the perfect crystal, or for one of the defect's own atoms from its reference", "rows": ["Sc1 0.675 -0.388 0.784 +1.71 -0.30", "F2 -0.675 0.388 -0.784 -0.95 -3.21", "Si3 -0.833 -1.334 -1.572 +2.75 -0.70", "Si4 0.741 1.390 -1.574 +2.75 -0.70", "Si5 -2.318 1.338 -1.574 +2.73 -0.52", "C6 2.456 -1.410 0.227 -2.65 -1.63", "C7 0.831 1.684 0.270 -2.59 -2.08", "C8 -1.048 -1.560 0.270 -2.59 -2.09", "C9 0.740 -0.426 2.960 -2.65 -1.46", "C10 0.828 -0.476 -2.244 -2.67 -1.00", "C11 -2.382 1.373 0.354 -2.66 -0.75", "C12 -0.805 2.288 -2.267 -2.71 -1.00", "C13 -2.387 -0.448 -2.269 -2.71 -0.99", "Si14 -0.778 2.290 0.933 +2.71 -0.85", "Si15 -2.378 -0.472 0.933 +2.71 -0.83", "Si16 2.340 -1.347 -1.610 +2.75 -0.98", "Si17 -0.844 -3.182 0.951 +2.76 -1.14", "Si18 2.336 2.324 0.949 +2.76 -1.13"]}, "references": {"F_C(+1)": "One F lies 0.86 Å from a 4-fold site of C, with 2 Si at 1.79 to 1.80 Å. The site of C that holds F is of kind 2 of 2, which has 4 Si at 1.89 Å in the perfect crystal.", "Sc_Si(-1)": "One Sc lies on a 4-fold site of Si, with 4 C at 2.11 to 2.14 Å. The site of Si that holds Sc is of kind 1 of 2, which has 4 C at 1.88 to 1.89 Å in the perfect crystal."}, "primitive_cell_Å": ["3.0779 0.0000 0.0000", "-1.5390 2.6655 0.0000", "0.0000 0.0000 10.0772"], "supercell_matrix": [[0, 4, 0], [2, -1, -1], [-5, -2, 0]], "nearest_image_Å": 12.3}, "run_times": ["r²SCAN relaxation in VASP, with core levels and a triplet's single point, 3 runs (160 to 161 atoms): 446 to 743 s each on 16 vCPUs (AMD EPYC).", "r²SCAN relaxation of the perfect cell in VASP, with core levels and Bader charges (160 atoms): 369 s on 16 vCPUs (AMD EPYC).", "r²SCAN single point in VASP, and its Bader charges in critic2, 4 runs (160 to 161 atoms): 177 to 267 s each on 16 vCPUs (AMD EPYC).", "r²SCAN single points without a core hole and with each, in VASP, from a semilocal warm-up, 4 runs (160 to 161 atoms): 423 to 1,108 s each on 16 vCPUs (AMD EPYC).", "HSE06 single point without a core hole, in VASP, from a semilocal warm-up, 4 runs (160 to 161 atoms): 336 to 654 s each on 16 vCPUs (AMD EPYC, Intel Xeon).", "HSE06 single point with a core hole, in VASP, from a semilocal warm-up, 7 runs (160 to 161 atoms): 397 to 755 s each on 16 vCPUs (AMD EPYC, Intel Xeon).", "PBEsol single points without a core hole and with each, in VASP, from a semilocal warm-up, 4 runs (160 to 161 atoms): 192 to 627 s each on 16 vCPUs (AMD EPYC, Intel Xeon).", "PBEsol single point without a core hole, in VASP, from a semilocal warm-up (160 atoms): 72 s on 16 vCPUs (AMD EPYC)."]}